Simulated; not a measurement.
{"formula": "YIr2PdB", "space_group": "P4/mmm", "property": "relaxed structure and formation energy", "method": {"name": "r²SCAN", "program": "our DFT code", "known_error": "On alloys and other crystals with few anions or none in our tests, it missed measured formation enthalpies by 0.05 eV per atom and volumes by 1.5% on average. Its competing phases and elements may have used any of our builds. Put on one zero, their energies agreed within 0.13 meV per atom in nine of ten, but about one magnetic run in fifty ended in another state."}, "notes": ["A learned potential took the relaxation's first steps, and DFT finished it. No distortion of lower symmetry was looked for, except any that an order of spins or orbitals brings, so the crystal may be unstable against one.", "The values with spin–orbit coupling rest on a further run, with no atom moved. All the others leave it out. In our tests on six compounds, our DFT code and VASP differed by 0.01 eV per atom on average in the coupling's effect on the formation energy.", "The hull is built from a list of measured and predicted phases of these elements, in the same method. Most of those were relaxed by a learned potential and then loosely by DFT, which in a few left the potential's cell as it was.", "In our tests the cohesive energies of 22 transition metals missed by 0.4 eV per atom on average, and a compound carries its elements' errors in proportion.", "The states at the Fermi level are averaged over about 0.1 eV.", "Our list of phases has no other structure of this formula, so none was compared."], "values": {"formation_energy_eV_per_atom": -0.735, "energy_above_hull_meV_per_atom": 53, "cohesive_energy_eV_per_atom": 6.47, "band_gap_eV": 0.0, "states_at_fermi_level_per_eV_per_atom": 0.15, "unenhanced_sommerfeld_coefficient_mJ_per_K2_per_mol_of_atoms": 0.36, "density_g_per_cm3": 13.02, "volume_Å3_per_atom": 15.07, "magnetic_order": "none", "formation_energy_with_spin_orbit_eV_per_atom": -0.711, "band_gap_with_spin_orbit_eV": 0.0, "states_at_fermi_level_with_spin_orbit_per_eV_per_atom": 0.15, "dimensions_of_bonding": 3, "is_polar": false, "nearest_neighbours_Å": {"Ir–B": 2.09, "Pd–B": 2.15, "Y–Pd": 2.96}, "neighbours": {"Y": "4 Pd at 2.96 Å and 8 Ir at 3.00 Å [cuboctahedron]", "Ir": "2 B at 2.09 Å (180° apart), 4 Ir at 2.96 Å, 4 Y at 3.00 Å and 4 Pd at 3.00 Å", "Pd": "2 B at 2.15 Å (180° apart), 4 Y at 2.96 Å and 8 Ir at 3.00 Å", "B": "4 Ir at 2.09 Å and 2 Pd at 2.15 Å [BIr₄Pd₂ octahedron]"}, "lowest_mixture_of_other_formulas": [{"formula": "Y2Ir5B2", "space_group": "R-3m", "share_of_atoms": 0.45, "formation_energy_eV_per_atom": -0.815, "structure_is_by_analogy": true}, {"formula": "Y2Ir9B6", "space_group": "P6/mmm", "share_of_atoms": 0.283, "formation_energy_eV_per_atom": -0.657, "structure_is_from": "OQMD"}, {"formula": "YPd3", "space_group": "Pm-3m", "share_of_atoms": 0.267, "formation_energy_eV_per_atom": -0.883, "structure_is_from": "the Materials Project"}], "energy_above_that_mixture_meV_per_atom": 53}, "structure": {"cell": {"a": 4.187, "c": 4.296}, "sites": [["Y", "1a", 0, 0, 0], ["Ir", "2e", 0, 0.5, 0.5], ["Pd", "1c", 0.5, 0.5, 0], ["B", "1d", 0.5, 0.5, 0.5]], "relaxed_in": "r²SCAN", "before_relaxation": {"source": "a calculated one from the Alexandria database", "space_group": "P4/mmm", "cell": {"a": 4.221, "c": 4.331}, "sites": [["Y", "1a", 0, 0, 0], ["Ir", "2e", 0, 0.5, 0.5], ["Pd", "1c", 0.5, 0.5, 0], ["B", "1d", 0.5, 0.5, 0.5]]}}, "notes_on_the_results": {"notes": ["The formation energy is relative to hcp Y (ferromagnetic in r²SCAN, unlike the real metal; the moments lower that metal by about 40 meV per Y atom), fcc Ir, fcc Pd (ferromagnetic in r²SCAN, unlike the real metal; the moments lower that metal by about 10 meV per Pd atom) and α-rhombohedral B.", "No lower state came from starting with parallel spins.", "Its electrons could fill whole bands, but these overlap the next by at least 0.98 eV."]}, "run_times": {"relaxation_and_ground_state": ["The learned potential PET-MAD, first guess at the structure, which DFT may not use (5 atoms): 13 s on 4 vCPUs (AMD EPYC).", "Our DFT code, r²SCAN single point, 5 runs (5 atoms): from 5 s (400 k-points, light settings) to 11 s (1,134 k-points) on 4 vCPUs (AMD EPYC), summing to 39 s.", "Our DFT code, r²SCAN relaxation (5 atoms, 490 k-points, 5 steps): 10 s on 4 vCPUs (AMD EPYC).", "Our DFT code, r²SCAN single point with band energies (5 atoms, 588 k-points, bands at 270 k-points): 9 s on 4 vCPUs (AMD EPYC).", "Our DFT code, r²SCAN single point with density of states (5 atoms, 250 k-points, 2,000-point k-mesh for the density of states): 12 s on 4 vCPUs (AMD EPYC).", "Our DFT code, r²SCAN+SOC single point with density of states (5 atoms, 250 k-points, 2,000-point k-mesh for the density of states): 10 s on 16 vCPUs (AMD EPYC).", "Together these used 8.2 vCPU-minutes."]}}